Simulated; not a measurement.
{"formula": "Cs5RbZnCoO5", "space_group": "Cm", "property": "effective masses", "method": {"name": "r²SCAN+U+rVV10 without spin–orbit coupling or phonons, as the bare bands' conductivity masses, averaged over each edge's carriers at 300 K", "program": "The DFT code and BoltzTraP2 26.3.1"}, "notes": ["A carrier's mass is the harmonic mean over directions.", "The distance to the next band is the least at one k-point, among the states within 0.1 eV of the edge.", "A density-of-states mass is that of one band with both spins which would hold as many carriers.", "The moments are held in their order, which a real crystal may have lost at 300 K. Another order, even of nearly the same energy, can halve or double a heavy mass.", "Values are capped at 50 mₑ. A heavier mass is only rough, and the interpolation's noise can make it far too light.", "These masses can depend strongly on the U, and with the same U two codes differed by a quarter in one of our tests. Real carriers in such a crystal may hop as small polarons, which are left out.", "Coordinates of k are in the reciprocal axes of the conventional cell.", "The remaining notes are on the crystal's structure and ground state.", "In our tests on oxides, the gap in r²SCAN with a U missed measured ones by 0.5 eV on average, and was about as often too wide as too narrow.", "r²SCAN+U+rVV10 can choose the wrong magnetic order, or give one to a crystal that really has none."], "caution": "Some of these results are doubtful; see the notes after them.", "structure": {"cell": {"a": 7.47, "b": 12.077, "c": 7.198, "beta": 98.28}, "sites": [["Cs", "2a", 0, 0, 0], ["Cs", "4b", 0.1476, 0.2955, 0.804], ["Cs", "4b", 0.1661, 0.2563, 0.3068], ["Rb", "2a", 0.2692, 0, 0.6545], ["Zn", "2a", 0.8562, 0, 0.4743], ["Co", "2a", 0.4558, 0, 0.1077], ["O", "2a", 0.7004, 0, 0.2397], ["O", "4b", 0.3546, 0.1328, 0.0313], ["O", "4b", 0.4528, 0.3677, 0.5858]], "relaxed_in": "r²SCAN+U+rVV10 (U = 2.3 eV on Co)", "starting_structure": "a calculated one from the Open Quantum Materials Database"}, "values": {"electron_mass_mₑ": 0.48, "electron_masses_by_direction_mₑ": {"at 7° from [101]": 0.43, "along b": 0.45, "at 4° from [10−1]": 0.59}, "electron_density_of_states_mass_mₑ": 0.3, "effective_density_of_conduction_states_at_300_K_per_cm3": 4.1e+18, "conduction_bottom_at": "Γ", "distance_to_the_next_conduction_band_of_its_spin_eV": 1.37, "distance_to_the_conduction_bottom_of_the_other_spin_eV": 0.16, "hole_mass_mₑ": 41, "hole_masses_by_direction_mₑ": {"normal to the ab plane": 31, "along b": 37, "along a": "over 50"}, "hole_density_of_states_mass_mₑ": 12, "effective_density_of_valence_states_at_300_K_per_cm3": 1.1e+21, "valence_top_at": "zone-boundary point k = (0, 1, 0)", "distance_to_the_next_valence_band_of_its_spin_eV": 0.42, "distance_to_the_valence_top_of_the_other_spin_eV": 0.21}, "ground_state": {"method": "r²SCAN+U+rVV10", "program": "dft", "energy_above_hull_meV_per_atom": 21, "magnetic_order": "ferromagnetic", "kind_of_order_is_decided_in_this_method": false}, "notes_on_the_results": {"notes": ["Holes, whose edge lies at the zone-boundary point k = (0, 1, 0): 30.7 mₑ normal to the ab plane, 37.2 along b and 75 along a, with a harmonic mean of 41.2. Their density-of-states mass, that of one band with both spins which would hold as many carriers as all their valleys do, is 12.1 mₑ. At the edge's own wavevector, the next band of its spin lies 0.44 eV lower. Among the states within 0.1 eV of the edge, that vertical distance falls to about 0.42 eV. The other spin's edge lies about 0.21 eV lower.", "The remaining notes are on the crystal's structure and ground state.", "The lowest calculated mixture of competing phases rests on the fitted energy of Co, with which that metal's compounds are usually off by 0.1 eV for each of its atoms, and seldom by over 0.3. Alloys and other metal-rich compounds of Co are left out in r²SCAN+U+rVV10, and one of them might lower the mixture.", "The magnetic order is undecided, since the lowest states are too close to rank with confidence. The spins lie 7.1 Å or more apart and hardly couple, so they would be paramagnetic at all but the lowest temperatures.", "The gap depends on the order: in r²SCAN+U+rVV10 and on the same k-points, another state, with opposed spins and no net moment, has a gap that is 0.10 eV wider."], "on_the_method": {"known_error": "We have no test on magnets or on bands as narrow as its holes', whose masses depend strongly on the functional and the U, and whose real carriers often hop as small polarons."}}, "run_times": {"this_property": ["r²SCAN+U+rVV10 single point with band energies, 6 runs (13 atoms, 128 k-points, spin-polarised): from 12 s (bands at 1 k-point) to 49 s (bands at 320 k-points) on 16 vCPUs (AMD EPYC), summing to 2.9 min.", "BoltzTraP2, band interpolation and Boltzmann transport (13 atoms, 6 bands, 250 irreducible k-points): 4 s on 4 vCPUs (AMD EPYC).", "Together these used 47 vCPU-minutes."]}}